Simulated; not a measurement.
{"film": "amorphous Al₂O₃", "guest": "K", "charge": "+1", "method": "Plane-wave PAW DFT in our DFT code, at Γ, in fixed periodic cells with one added atom of the guest. Many starts were proposed by a learned potential, and r²SCAN found every structure here, with a cutoff of 330 eV, coarse grids and a held total spin. Energies are single points at those structures, with a free spin and the program's search for lower electronic states, in r²SCAN, r²SCAN+rVV10 and PBEsol at 570 eV, and in HSE06 and DD-PBE0 at 510 eV. (The cutoffs are smooth, and the program's warnings quote their upper ends, 10% higher.) Another method may prefer another site, spin or path than r²SCAN's. DD-PBE0 is PBE0 with 1/ε∞ of exact exchange, here 0.36. A full shell with a wide gap was tested for a magnetic state only in r²SCAN. There is no spin–orbit coupling, and no thermal or zero-point term. A cell's highest filled and lowest empty Kohn–Sham levels are given where they lie at the guest, shifted for its images, which can put them outside the gap.", "cells": "The film is modelled by 6 periodic cells, with no surface, which were chosen from 8 for a low energy and a wide gap. First the learned potential PET-MAD-S 1.6 quenched them from the melt at a median rate of about 60 K/ps, with springs to keep hot anions from pairing. r²SCAN, in an earlier build of our DFT code, then aged each by keeping whichever of over 100 local disturbances lowered it, and r²SCAN+rVV10 relaxed it to zero stress. This record uses 4 of them.", "check_against_measurements": "This film and charge haven't been checked. In the method's main check, which it missed, singly charged ions' barriers in SiO₂ and As₂Se₃ were about a quarter too low. Six looser comparisons were from 56% too low to 31% too high, and four disputed or doubtful measurements were missed by factors of 2 to 9.", "known_errors": "Cells' barriers scatter by a median 21% of their mean. A missed chain leaves a barrier too high, and a missed site too low. Searched twice as hard from another seed, 11 barriers under 2.8 eV moved by a mean of 7% (37% at worst). Higher ones are usually too high: 11 moved by a mean of 12% (39% at worst), mostly downwards. The RPA, at r²SCAN's structures, differed from 113 full shells' barriers by a mean of 4%, and VASP's r²SCAN from 14 barriers by 1%. In cells four times as large, 9 barriers at charge +1 moved by a mean of 1.4%, and 3 other saddles weren't found again. Real films have rarer and deeper traps, and other defects, than a few small cells do.", "film_alone": {"atoms_in_a_cell": {"Al": 44, "O": 66}, "density_g_per_cm3": 3.18, "r²SCAN_permittivity_at_Γ_as_a_median_of_three_cells": {"static": 7.99, "optical": 2.79}, "gap_at_Γ_eV": {"r²SCAN": 4.46, "r²SCAN+rVV10": 4.38, "PBEsol": 3.7, "HSE06": 5.53, "DD-PBE0": 7.41}}, "definitions": "A cell's barrier is the highest top on the lowest chain of hops found that takes the guest from its lowest site to a site at least 10 Å away, and counts from the lowest site. The search, in r²SCAN, pulled the guest from the low sites in many directions, ran elastic bands between some of them, converged the saddles that mattered, and relaxed to both sides of each. The other methods were run only at the first site and r²SCAN's one or two highest tops, so they can miss their own highest. It's that atom's own barrier, with no field and no other defect. The charge is the whole cell's, and the barrier has no correction for its images. The film's strain energy is that of its atoms as they stand, with the guest taken away, over the untouched film. Its lasting change compares the last site with the first, each emptied and relaxed. Two of the film's atoms count as bonded up to 0.33 Å over their covalent radii's sum, unless both are Si, Ge, B or P and they share two or more N, O or C neighbours. A bond is listed as broken or made only if their distance also changes by over 0.5 Å, and a metal's contacts with metals, Si or Ge aren't listed.", "this_charge's_mean_energy_over_the_stablest_at_mid-gap_eV": {"r²SCAN": 0.0, "HSE06": 0.0}, "mean_barrier_eV": {"r²SCAN": 4.1, "r²SCAN+rVV10": 4.1, "PBEsol": 3.72, "HSE06": 4.03, "DD-PBE0": 4.05}, "methods_spread_percent_of_r²SCAN's": 9, "methods_agree_on_the_cells'_order": false, "rates": {"about": "log₁₀ of the rate a second of such a move, from each method's mean barrier, with an assumed prefactor of 10¹³ a second, no field, and the film and the charge unchanged. An error of 0.2 eV is 1.5 powers of ten at 400 °C.", "100 °C": {"r²SCAN": -42.4, "r²SCAN+rVV10": -42.4, "PBEsol": -37.2, "HSE06": -41.4, "DD-PBE0": -41.7, "r²SCAN's_slowest_and_fastest_cells": [-50.6, -24.6]}, "400 °C": {"r²SCAN": -17.7, "r²SCAN+rVV10": -17.7, "PBEsol": -14.9, "HSE06": -17.2, "DD-PBE0": -17.3, "r²SCAN's_slowest_and_fastest_cells": [-22.2, -7.8]}}, "by_cell": {"cell 1": {"search": "4 paths that a learned potential proposed, 245 pulls and 7 bands met 48 sites and 16 converged saddles, in 7,864 force calls, of which the last 4,614 gained little or nothing.", "barrier_eV": {"r²SCAN": 4.46, "r²SCAN+rVV10": 4.41, "PBEsol": 3.98, "HSE06": 4.54, "DD-PBE0": 4.72, "r²SCAN in VASP 6.6.1": 4.52, "RPA on r²SCAN's orbitals, at Γ only, with a screening cutoff of 400 eV": 4.57}, "r²SCAN": {"lowest_site": {"film's_bonds_changed": {"broken": {"Al–O": 1}, "made": {"Al–O": 1}}, "neighbours_Å": "O 2.48, O 2.55, O 2.56, O 2.58, O 2.65, O 2.90, O 3.05", "guest's_Bader_charge_e": 0.83, "cell's_moment_μB": 0, "film's_strain_energy_eV": 0.8, "atoms_within_3.6_Å_of_the_guest_xyz": "O 1.44 -1.84 0.83; O -2.15 -0.43 1.29; O 1.33 2.16 0.37; O 0.25 1.35 -2.18; O -2.11 0.24 -1.58; O 2.83 0.18 -0.59; Al -2.96 0.43 -0.12; O 1.66 -0.91 -2.40; Al 0.78 2.72 -1.19; Al 2.51 -1.59 -0.81; Al -1.42 1.29 -2.73; Al 0.26 -3.15 1.17; Al 2.99 1.46 0.61; O -0.87 3.30 -0.74; Al 1.99 0.87 -2.81"}, "highest_top": {"distance_from_the_lowest_site_Å": 7.0, "film's_bonds_changed_since_then": {"broken": {"Al–O": 5}, "made": {"Al–O": 4}}, "neighbours_Å": "O 2.25, O 2.33, O 2.51, O 2.63, Al 2.67, O 2.72, O 2.85, O 2.99, O 3.22", "guest's_Bader_charge_e": 0.79, "cell's_moment_μB": 0, "highest_filled_level": {"over_the_film's_valence_edge_eV": 0.14, "share_on_the_guest": 0.02}, "film's_strain_energy_eV": 4.3, "atoms_within_3.6_Å_of_the_guest_xyz": "O 2.09 0.82 -0.19; O -2.33 -0.09 -0.07; O -0.51 -2.29 -0.87; O 1.87 -1.69 0.76; Al -2.06 1.35 1.03; O 0.24 2.37 1.30; Al 2.58 -0.72 -0.66; O 1.55 -1.19 -2.08; O 1.07 0.29 2.77; Al -2.24 -1.90 -0.81; Al 1.99 2.40 0.47; Al 0.77 -3.08 0.23; O -0.06 2.81 -1.57; O -1.77 0.61 2.63; Al 1.66 -1.52 2.69; O -2.10 2.91 0.28"}, "hops": [{"top_eV": 3.56, "neighbours_at_the_top_Å": "O 2.24, O 2.27, O 2.31, O 2.33, O 2.80, O 2.84", "next_site_eV": 1.5, "neighbours_there_Å": "O 2.38, O 2.47, O 2.49, O 2.54, O 2.60, O 2.67, O 2.77, Al 2.79, O 2.96", "guest_moves_Å": 5.5, "film's_largest_move_Å": 0.8, "lesser_sites_passed": 1}, {"top_eV": 2.26, "neighbours_at_the_top_Å": "O 2.40, O 2.44, O 2.48, O 2.60, Al 2.63, Al 2.64, O 2.76, O 2.79, O 2.93, O 3.02", "next_site_eV": 1.46, "neighbours_there_Å": "O 2.42, O 2.55, O 2.57, O 2.58, O 2.64, Al 2.65, O 2.66, O 2.69, O 2.82, Al 2.89, O 3.06, O 3.12", "guest_moves_Å": 3.7, "film's_largest_move_Å": 0.3}, {"top_eV": 4.46, "neighbours_at_the_top_Å": "O 2.25, O 2.33, O 2.51, O 2.63, Al 2.67, O 2.72, O 2.85, O 2.99, O 3.22", "next_site_eV": 1.76, "neighbours_there_Å": "O 2.49, O 2.63, O 2.72, O 2.76, O 2.77, O 2.77, O 2.82, O 2.95, O 3.16, O 3.24", "guest_moves_Å": 4.5, "film's_largest_move_Å": 1.4, "lesser_sites_passed": 1}, {"top_eV": 1.99, "neighbours_at_the_top_Å": "O 2.52, O 2.59, O 2.67, O 2.76, O 2.79, O 2.80, O 2.84, O 2.92, O 3.12, O 3.22", "next_site_eV": 0.59, "neighbours_there_Å": "O 2.57, O 2.59, O 2.62, O 2.65, O 2.81, O 2.84, O 2.89, O 2.90, O 3.01, O 3.07", "guest_moves_Å": 0.4, "film's_largest_move_Å": 1.3, "lesser_sites_passed": 2}, {"top_eV": 4.42, "neighbours_at_the_top_Å": "O 2.19, O 2.33, O 2.45, O 2.60, Al 2.71, O 2.85, O 3.10, O 3.19", "next_site_eV": 2.71, "neighbours_there_Å": "O 2.55, O 2.57, O 2.57, O 2.62, O 2.63, O 2.67, Al 2.71, O 2.74, O 2.79, O 2.83, Al 2.84, Al 2.89, O 3.03", "guest_moves_Å": 4.9, "film's_largest_move_Å": 1.6, "lesser_sites_passed": 1}], "film's_bonds_changed_at_the_end": {"broken": {"Al–O": 1}, "made": {"Al–O": 2}}, "lasting_change_in_the_film_eV": 1.73}}, "cell 2": {"search": "3 paths that a learned potential proposed, 148 pulls and 11 bands met 61 sites and 18 converged saddles, in 7,969 force calls, of which the last 4,645 gained little or nothing.", "barrier_eV": {"r²SCAN": 4.47, "r²SCAN+rVV10": 4.53, "PBEsol": 4.22, "HSE06": 4.22, "DD-PBE0": 4.1}, "r²SCAN": {"lowest_site": {"film's_bonds_changed": {"broken": {"Al–O": 4}, "made": {"Al–O": 7}}, "neighbours_Å": "O 2.65, O 2.68, O 2.69, O 2.73, O 2.75, O 2.88, O 3.03, O 3.08, O 3.14", "guest's_Bader_charge_e": 0.84, "cell's_moment_μB": 0, "film's_strain_energy_eV": 0.58, "atoms_within_3.6_Å_of_the_guest_xyz": "O 0.46 0.09 -2.61; O 2.14 1.59 0.25; O 1.27 0.24 2.36; O 2.35 -1.32 0.47; O -1.69 -0.21 2.16; O -2.72 0.68 -0.67; O -0.25 -2.12 2.15; Al -0.14 -0.50 2.99; Al 0.07 -1.59 -2.60; O -1.66 -1.53 -2.10; O -1.01 2.61 -1.43; Al -3.03 0.35 1.04; Al 3.24 0.16 -0.05; Al -0.34 1.69 -2.76; Al 1.66 2.07 1.95; O 1.10 -2.65 -1.68; O 0.03 2.82 1.96; Al -2.73 -0.13 -2.22; Al 1.99 -2.90 -0.23; Al -2.45 2.53 -0.43; O 3.06 0.06 -1.82; O -2.65 2.06 1.27"}, "highest_top": {"distance_from_the_lowest_site_Å": 5.2, "film's_bonds_changed_since_then": {"broken": {"Al–O": 13}, "made": {"Al–O": 10}}, "neighbours_Å": "O 2.39, O 2.43, O 2.47, O 2.49, Al 2.63, O 2.79, O 2.90, O 3.12", "guest's_Bader_charge_e": 0.8, "cell's_moment_μB": 0, "highest_filled_level": {"over_the_film's_valence_edge_eV": -0.47, "share_on_the_guest": 0.0}, "film's_strain_energy_eV": 4.38, "atoms_within_3.6_Å_of_the_guest_xyz": "O 0.67 0.46 2.25; O 1.90 -1.47 0.35; O -0.49 1.42 -1.96; O -2.09 -0.60 -1.22; Al -2.03 1.17 -1.19; Al 1.51 -0.97 2.01; O -0.28 2.64 0.86; O 2.24 0.17 -1.84; O -2.51 1.57 0.41; Al -1.16 -1.60 -2.34; O 0.45 -1.18 -2.86; Al 1.02 2.14 2.04; Al 2.36 -1.59 -1.48; Al 0.98 0.82 -2.94; O -1.06 -3.06 -1.31; O 0.49 -2.20 2.70"}, "hops": [{"top_eV": 0.43, "neighbours_at_the_top_Å": "O 2.66, O 2.67, O 2.68, O 2.69, O 2.75, O 2.85, O 3.08, O 3.11, O 3.17", "next_site_eV": 0.24, "neighbours_there_Å": "O 2.64, O 2.68, O 2.68, O 2.69, O 2.77, O 2.81, O 3.11, O 3.16, O 3.25", "guest_moves_Å": 0.2, "film's_largest_move_Å": 1.0}, {"top_eV": 1.25, "neighbours_at_the_top_Å": "O 2.54, O 2.55, O 2.58, O 2.62, O 2.62, O 2.65, O 2.93, O 3.15, O 3.21", "next_site_eV": 0.9, "neighbours_there_Å": "O 2.44, O 2.48, Al 2.71, O 2.74, O 2.77, O 2.81, O 2.84, O 2.85, O 2.86, Al 2.86, O 2.87, O 2.91", "guest_moves_Å": 2.1, "film's_largest_move_Å": 1.5, "lesser_sites_passed": 2}, {"top_eV": 4.47, "neighbours_at_the_top_Å": "O 2.39, O 2.43, O 2.47, O 2.49, Al 2.63, O 2.79, O 2.90, O 3.12", "next_site_eV": 2.13, "neighbours_there_Å": "O 2.40, O 2.42, O 2.43, O 2.56, O 2.74, O 2.77, O 2.85, O 3.17", "guest_moves_Å": 5.6, "film's_largest_move_Å": 1.3, "lesser_sites_passed": 4}, {"top_eV": 2.81, "neighbours_at_the_top_Å": "O 2.30, O 2.34, O 2.51, O 2.63, O 2.68, Al 2.68, O 2.79, O 3.04", "next_site_eV": 0.71, "neighbours_there_Å": "O 2.38, O 2.42, O 2.44, O 2.63, O 2.80, Al 2.92, O 2.99, O 3.13", "guest_moves_Å": 4.2, "film's_largest_move_Å": 1.2, "lesser_sites_passed": 2}], "film's_bonds_changed_at_the_end": {"broken": {"Al–O": 9}, "made": {"Al–O": 5}}, "lasting_change_in_the_film_eV": 0.33}}, "cell 3": {"search": "5 paths that a learned potential proposed, 334 pulls and 25 bands met 86 sites and 30 converged saddles, in 9,616 force calls, of which the last 3,605 gained little or nothing.", "barrier_eV": {"r²SCAN": 2.78, "r²SCAN+rVV10": 2.74, "PBEsol": 2.32, "HSE06": 2.79, "DD-PBE0": 2.88}, "r²SCAN": {"lowest_site": {"film's_bonds_changed": {"broken": {"Al–O": 2}, "made": {"Al–O": 4}}, "neighbours_Å": "O 2.46, O 2.71, O 2.71, O 2.80, Al 2.85, O 2.88, O 2.93, O 2.94, O 3.24", "guest's_Bader_charge_e": 0.83, "cell's_moment_μB": 0, "film's_strain_energy_eV": 0.84, "atoms_within_3.6_Å_of_the_guest_xyz": "O 1.76 1.14 -1.30; O 1.86 -1.80 0.81; O -1.40 2.26 0.52; O -2.21 -1.53 -0.76; Al -1.46 1.34 2.05; O 0.39 -2.23 -1.78; O 0.16 1.15 2.69; O -1.68 -0.39 2.37; Al 0.89 -2.93 -0.23; Al -1.29 -1.77 -2.28; O 1.20 2.86 0.92; O -1.33 2.06 -2.31; Al 2.22 2.53 -0.44; O -0.62 -3.31 0.51; Al -2.49 2.16 -0.96; Al 2.50 0.13 -2.44; O -1.36 -0.34 -3.23"}, "highest_top": {"distance_from_the_lowest_site_Å": 6.2, "film's_bonds_changed_since_then": {"broken": {"Al–O": 5}, "made": {"Al–O": 9}}, "neighbours_Å": "O 2.28, O 2.33, O 2.37, O 2.63, O 2.88, O 2.91, O 2.99, O 3.04", "guest's_Bader_charge_e": 0.78, "cell's_moment_μB": 0, "film's_strain_energy_eV": 2.17, "atoms_within_3.6_Å_of_the_guest_xyz": "O -1.35 0.35 1.80; O -0.85 -0.03 -2.17; O 1.94 -1.33 0.35; O 1.97 0.46 -1.69; Al 2.84 0.25 0.06; O -1.54 2.39 -0.45; O 2.12 1.97 0.19; Al -1.28 -1.37 2.23; O 1.11 0.90 2.63; Al -1.13 1.79 -2.11; Al -2.57 1.32 0.82; Al 0.80 -0.24 -2.90; O -1.64 -2.38 0.92; Al 1.90 -1.15 2.31; Al 1.88 -2.48 -1.06; Al -0.56 1.81 2.76; O 0.34 -1.72 2.90; Al 1.81 2.43 -1.55; O 1.02 -2.06 -2.67; O 0.43 2.31 -2.70"}, "hops": [{"top_eV": 2.37, "neighbours_at_the_top_Å": "O 2.40, O 2.45, O 2.58, O 2.58, O 2.67, Al 2.75, O 2.77, Al 2.79, O 2.81, O 2.87", "next_site_eV": 1.49, "neighbours_there_Å": "O 2.50, O 2.51, O 2.54, O 2.63, Al 2.75, O 2.79, O 2.80, O 2.91, O 2.95", "guest_moves_Å": 4.3, "film's_largest_move_Å": 1.8, "lesser_sites_passed": 2}, {"top_eV": 2.58, "neighbours_at_the_top_Å": "O 2.41, O 2.43, O 2.47, O 2.62, O 2.63, Al 2.68, O 2.70, O 2.71, Al 2.76, O 2.94, O 2.94", "next_site_eV": 1.87, "neighbours_there_Å": "O 2.38, O 2.38, O 2.54, O 2.60, O 2.65, O 2.67, Al 2.68, O 2.69, O 2.72, Al 2.72, O 2.77", "guest_moves_Å": 1.1, "film's_largest_move_Å": 1.8}, {"top_eV": 2.78, "neighbours_at_the_top_Å": "O 2.28, O 2.33, O 2.37, O 2.63, O 2.88, O 2.91, O 2.99, O 3.04", "next_site_eV": 0.19, "neighbours_there_Å": "O 2.37, O 2.46, O 2.52, O 2.61, O 2.67, O 2.68, O 2.74, Al 2.83, O 2.92", "guest_moves_Å": 5.5, "film's_largest_move_Å": 1.6, "lesser_sites_passed": 6}, {"top_eV": 2.27, "neighbours_at_the_top_Å": "O 2.48, O 2.49, O 2.52, O 2.63, O 2.75, O 2.78, O 2.89, O 3.15, O 3.21, O 3.23", "next_site_eV": 1.2, "neighbours_there_Å": "O 2.43, O 2.51, O 2.56, O 2.64, O 2.66, O 2.76, O 2.96, O 3.05", "guest_moves_Å": 0.1, "film's_largest_move_Å": 2.1, "lesser_sites_passed": 1}, {"top_eV": 2.26, "neighbours_at_the_top_Å": "O 2.33, O 2.40, O 2.40, Al 2.60, O 2.64, O 2.65, O 2.95", "next_site_eV": 0.8, "neighbours_there_Å": "O 2.40, O 2.41, O 2.49, O 2.59, O 2.65, O 2.82, O 2.87, O 2.98, O 3.09, O 3.16", "guest_moves_Å": 3.6, "film's_largest_move_Å": 0.2}, {"top_eV": 1.99, "neighbours_at_the_top_Å": "O 2.21, O 2.31, O 2.46, O 2.86, O 3.04, O 3.15", "next_site_eV": 1.27, "neighbours_there_Å": "O 2.28, O 2.55, O 2.56, O 2.71, O 2.72, Al 2.86, O 2.86, O 3.19, O 3.27", "guest_moves_Å": 2.4, "film's_largest_move_Å": 1.1, "lesser_sites_passed": 1}], "film's_bonds_changed_at_the_end": {"broken": {"Al–O": 9}, "made": {"Al–O": 12}}, "lasting_change_in_the_film_eV": 0.78}}, "cell 4": {"search": "9 paths that a learned potential proposed, 307 pulls and 14 bands met 90 sites and 44 converged saddles, in 11,830 force calls, of which the last 4,692 gained little or nothing.", "barrier_eV": {"r²SCAN": 4.71, "r²SCAN+rVV10": 4.72, "PBEsol": 4.36, "HSE06": 4.56, "DD-PBE0": 4.5}, "r²SCAN": {"lowest_site": {"film's_bonds_changed": "none", "neighbours_Å": "O 2.58, O 2.63, O 2.69, O 2.79, O 2.84, O 2.91, O 2.98, O 3.05, O 3.09, O 3.16", "guest's_Bader_charge_e": 0.84, "cell's_moment_μB": 0, "film's_strain_energy_eV": 0.46, "atoms_within_3.6_Å_of_the_guest_xyz": "O -0.92 0.48 -2.36; O 0.56 2.27 1.21; O -2.04 -1.50 0.91; O 2.31 -1.34 -0.82; O -0.16 -2.14 -1.86; O 0.57 -2.71 0.89; O 2.01 -0.42 2.15; O -1.98 1.52 1.75; Al 1.15 -2.71 -0.80; O -0.80 -0.89 2.85; Al 2.97 -0.59 0.66; O 2.89 1.14 0.58; Al -2.36 -0.19 2.11; Al 1.89 1.41 2.16; Al -2.66 0.43 -1.79; Al -0.85 -2.48 1.97; Al -0.67 2.34 2.52; Al 0.57 3.52 0.01"}, "highest_top": {"distance_from_the_lowest_site_Å": 8.2, "film's_bonds_changed_since_then": {"broken": {"Al–O": 2}, "made": {"Al–O": 2}}, "neighbours_Å": "O 2.30, O 2.39, O 2.42, O 2.44, O 2.51, Al 2.60, O 2.69, O 2.79, O 2.85", "guest's_Bader_charge_e": 0.74, "cell's_moment_μB": 0, "highest_filled_level": {"over_the_film's_valence_edge_eV": -0.49, "share_on_the_guest": 0.03}, "film's_strain_energy_eV": 3.25, "atoms_within_3.6_Å_of_the_guest_xyz": "O -1.42 1.66 -0.72; O -1.74 -1.64 -0.17; O 1.01 -2.15 0.46; O -0.90 1.02 2.03; O 1.81 0.10 1.73; Al 1.13 0.14 -2.34; O 2.42 -0.10 -1.16; Al -0.36 -2.69 -0.46; O -0.12 -1.03 -2.59; Al 0.79 1.60 2.20; O 0.91 2.60 0.74; Al 0.04 2.68 -1.00; Al -2.21 1.65 0.84; Al 1.43 -1.64 2.12; O 0.93 1.82 -2.27; Al 3.07 -0.08 0.45; Al -3.15 -0.79 -0.78; O -3.47 0.40 0.43; O 0.05 -1.70 3.09"}, "hops": [{"top_eV": 4.11, "neighbours_at_the_top_Å": "O 2.31, O 2.38, O 2.40, O 2.42, O 2.54, O 2.60, Al 2.65, O 2.82, O 3.00", "next_site_eV": 2.76, "neighbours_there_Å": "O 2.33, O 2.41, O 2.46, O 2.54, O 2.72, O 3.08, O 3.14", "guest_moves_Å": 5.5, "film's_largest_move_Å": 2.1, "lesser_sites_passed": 5}, {"top_eV": 3.48, "neighbours_at_the_top_Å": "O 2.33, O 2.45, O 2.48, O 2.55, O 2.66, Al 2.72, Al 2.73, O 2.79, Al 2.82, O 2.89, O 2.98", "next_site_eV": 2.78, "neighbours_there_Å": "O 2.32, O 2.40, O 2.54, Al 2.62, O 2.62, O 2.63, Al 2.63, O 2.78, O 2.79, Al 2.85, O 2.86", "guest_moves_Å": 2.3, "film's_largest_move_Å": 1.9, "lesser_sites_passed": 2}, {"top_eV": 3.62, "neighbours_at_the_top_Å": "O 2.28, O 2.33, O 2.35, O 2.49, Al 2.62, O 2.77, O 2.99", "next_site_eV": 0.79, "neighbours_there_Å": "O 2.46, O 2.49, O 2.55, O 2.57, O 2.59, O 2.71, O 2.76, O 2.78, Al 2.82", "guest_moves_Å": 4.2, "film's_largest_move_Å": 0.5, "lesser_sites_passed": 1}, {"top_eV": 4.43, "neighbours_at_the_top_Å": "O 2.25, O 2.26, O 2.31, O 2.36, O 2.53, Al 2.67, O 2.69", "next_site_eV": 4.01, "neighbours_there_Å": "O 2.39, O 2.41, O 2.43, O 2.47, O 2.55, O 2.61, Al 2.64, Al 2.64, O 2.70, Al 2.76, O 2.80", "guest_moves_Å": 5.5, "film's_largest_move_Å": 1.5, "lesser_sites_passed": 4}, {"top_eV": 4.71, "neighbours_at_the_top_Å": "O 2.30, O 2.39, O 2.42, O 2.44, O 2.51, Al 2.60, O 2.69, O 2.79, O 2.85", "next_site_eV": 3.31, "neighbours_there_Å": "O 2.36, O 2.44, O 2.48, O 2.54, O 2.59, O 2.64, Al 2.73, O 2.85", "guest_moves_Å": 1.9, "film's_largest_move_Å": 2.5, "lesser_sites_passed": 2}, {"top_eV": 4.64, "neighbours_at_the_top_Å": "O 2.35, O 2.47, O 2.48, O 2.58, O 2.63, O 2.65, Al 2.70, O 2.97", "next_site_eV": 1.32, "neighbours_there_Å": "O 2.60, O 2.66, O 2.69, O 2.77, O 2.81, O 2.90, O 3.12, O 3.14, O 3.15, O 3.17", "guest_moves_Å": 5.9, "film's_largest_move_Å": 0.5}], "film's_bonds_changed_at_the_end": {"broken": {"Al–O": 9}, "made": {"Al–O": 9}}, "lasting_change_in_the_film_eV": 1.63}}}, "doubts": ["Some of these results are doubtful; see the notes after them."], "notes_on_the_results": {"doubts": ["In cell 1 the guest leaves the film damaged, so a lower way probably exists, which may be a collective one.", "In cell 3 the guest leaves the film damaged, so a lower way probably exists, which may be a collective one.", "In cell 4 the guest leaves the film damaged, so a lower way probably exists, which may be a collective one."]}, "run_times": ["further relaxations at one charge, in r²SCAN at the searches' cutoff, in our DFT code, 4 runs (111 atoms): 446 to 776 s each on 8 vCPUs (AMD EPYC).", "a stretch of the search for hops, in r²SCAN at the searches' cutoff, in our DFT code, 15 runs (111 atoms): 642 to 7,480 s each on 8 vCPUs (AMD EPYC, Intel Xeon).", "searches for saddles and their ends with a learned potential, and not DFT, 8 runs (111 atoms): 464 to 872 s each on one shared H100.", "saddles from proposed paths, in r²SCAN at the searches' cutoff, in our DFT code, 4 runs (111 atoms): 862 to 2,730 s each on 8 vCPUs (AMD EPYC, Intel Xeon).", "single points in r²SCAN, with the search for lower states, in our DFT code, 16 runs (110 to 111 atoms): 41 to 444 s each on 8 vCPUs (AMD EPYC, Intel Xeon).", "single points in r²SCAN, then r²SCAN+rVV10, then PBEsol, with the search for lower states, in our DFT code, 10 runs (111 atoms): 68 to 104 s each on 8 vCPUs (AMD EPYC, Intel Xeon).", "single points in HSE06, then DD-PBE0, with the search for lower states, in our DFT code, 10 runs (111 atoms): 12 to 25 s each on one H200.", "relaxations of the film with the guest taken out, in r²SCAN at the searches' cutoff, in our DFT code, 4 runs (110 atoms): 126 to 168 s each on 4 vCPUs (AMD EPYC).", "single point with r²SCAN, then the RPA, in our DFT code, 3 runs (111 atoms): 27 to 32 s each on one H200.", "bands that could complete a lower chain, in r²SCAN at the searches' cutoff, in our DFT code, 2 runs (111 atoms): 24 to 35 s each on one H100."]}